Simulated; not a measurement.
{"formula": "PdPt14Sb", "space_group": "Cmmm", "property": "optical response and colour of a metal", "method": {"name": "r²SCAN", "program": "dft", "known_error": "In our tests on 21 metals, its reflectance near 633 nm missed the measured one by 4 percentage points in the median, but by 19 to 28 in copper, TiN and AuAl₂, and in an earlier test by 38 in VN."}, "notes": ["The spectrum is that of independent particles, without local fields or spin–orbit coupling. The free electrons' damping isn't calculated, but taken as 0.1 eV. The transitions between bands are smeared by 0.1 eV, and their lifetimes, which would smooth peaks and dips, are left out.", "A reflectance is a flat surface's at normal incidence, and the colour is that of its mirror reflection in daylight. They and ε are means over polarisations. The film is free-standing and has that mean ε, and the sunlight is AM1.5G. The sphere is far smaller than the wavelength, and a value for a range is a mean over photon energy.", "The lowest plasmon is taken as the first energy at which ε₁ rises through zero with an ε₂ under 2, or under 5 if that zero is sharp. The strongest peak of energy loss can lie far higher. Over 8 eV ε₁ often grazes zero, so the plasmon can be many eV wide, and another zero could have counted. Its energy hasn't been tested against measurement."], "values": {"unscreened_plasma_energy_of_free_electrons_eV": 6.61, "least_unscreened_plasma_energy_over_polarisations_eV": 5.85, "polarisation_of_plasmon_and_onset": "along b", "lowest_plasmon_eV": 22.33, "interband_onset_eV": null, "reflectance_percent": {"450 nm": 65, "550 nm": 71, "633 nm": 75, "650 nm": 76}, "permittivity_at_633_nm": {"ε1": -19, "ε2": 19}, "interband_ε2": {"0.5 eV": 125, "0.75 eV": 69, "1 eV": 43, "1.25 eV": 30, "1.5 eV": 25, "2 eV": 18, "3 eV": 12, "5 eV": 6.0}, "plasmonic_quality_−ε1/ε2_at_633_nm": 1.0, "colour_CIELAB": {"L*": 88, "a*": 1, "b*": 6, "C*": 6}, "sunlight_absorbed_by_an_opaque_piece_percent": 22, "daylight_through_a_10_nm_film_percent": 22, "width_of_hyperbolic_range_eV": 0.0, "absorption_of_a_small_sphere_in_water_um2_per_um3": {"400 to 700 nm": 14, "700 to 1350 nm": 2.2}, "mean_interband_ε2_from_800_to_2500_nm": 51}, "structure": {"cell": {"a": 5.456, "b": 9.599, "c": 9.623}, "sites": [["Pd", "2a", 0, 0, 0], ["Pt", "2c", 0.5, 0, 0.5], ["Pt", "2d", 0, 0, 0.5], ["Pt", "4e", 0.25, 0.25, 0], ["Pt", "4f", 0.25, 0.25, 0.5], ["Pt", "8n", 0, 0.2472, 0.2515], ["Pt", "8o", 0.2514, 0, 0.251], ["Sb", "2b", 0.5, 0, 0]], "relaxed_in": "r²SCAN", "starting_structure": "a calculated one from the Alexandria database"}, "ground_state": {"method": "r²SCAN", "program": "dft", "energy_above_hull_meV_per_atom": 18, "magnetic_order": "none"}, "notes_on_the_results": {"notes": ["The free electrons' plasma energy is 6.61 eV (6.9 along a, 7.0 along b and 5.9 along c). The plasmon is given for light polarised along b, where the crystal conducts best. That polarisation's ε₁ first rises through zero at 6.46 eV, but with an ε₂ of 4.9 that is too damped to count as a plasmon. With such a loss a zero counts only if its width is under a fifth of its energy, and this one's width is more than that energy. The lowest zero that is sharp, or has little loss, is the plasmon at 22.33 eV.", "For light polarised along b, the ε₂ of the transitions between bands is already over 1 at 0.3 eV, the lowest energy that is looked at, so no onset is given. A clear window, in which it stays under 1 just above the plasmon, is looked for only where the plasmon lies under 5 eV.", "At 633 nm, depending on the polarisation, it reflects 78% along a, 74% along b and 74% along c, a contrast of 4 points.", "The absorption of a small sphere of it in water has no strong, clear peak between 0.5 and 5 eV, but rises to 85 μm² per μm³ by 5 eV. The sphere's plasmon needs ε₁ near −3.5 and a small ε₂.", "From 6.54 eV to 7.44 eV, ε₁ is negative for one polarisation and positive for another, and that is the widest of several such stretches. But to count as hyperbolic it has to be larger in size than ε₂ in both, and no such range is 0.05 eV wide. Within that stretch it comes nearest at 6.92 eV, where ε is 0.41 + 5.1i along a, −0.06 + 4.9i along b and −0.22 + 4.9i along c."]}, "run_times": {"this_property": ["r²SCAN single point with independent-particle optics (16 atoms, 256 k-points, 297 bands, k·p interpolation between the k-points): 68 s on 16 vCPUs (AMD EPYC)."]}}